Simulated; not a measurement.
{"formula": "Tl3OAt", "space_group": "P6_3/mmc", "property": "refractive index and optical absorption", "method": {"name": "r²SCAN+rVV10 by independent particles, moved to HSE06's gap, without excitons, local fields, phonons or spin–orbit coupling", "program": "dft", "known_error": "In our tests on 54 crystals with direct gaps over 1.2 eV, it missed the refractive index measured below the gap by 3% on average, while Abbe numbers were about a quarter too high, and absorption near the edge was often only half the measured."}, "notes": ["If p, d or f levels of Tl and At form a band edge, spin–orbit coupling mixes them, which can shrink the spread between polarisations.", "The onsets share the error of HSE06's gap. In our tests on ten halides of Tl or Pb, HSE06 without spin–orbit coupling missed the measured gap by 0.3 eV on average, either way.", "In our tests on five halides of Tl or Pb, HSE06's gap with the coupling was 0.4 to 1.0 eV narrower than the measured one.", "The remaining notes are on the crystal's structure and ground state.", "Nearly all the compounds of At from which the hull is built are copies of like elements' compounds, so a missing competing phase is likelier than usual.", "Spin–orbit coupling, left out unless a result names it, is strong in At. In our r²SCAN tests it raised four astatides' formation energies by 0.2 eV per At atom, lowered KAtF₄'s by as much, and narrowed the astatides' gaps by up to 0.9 eV.", "The ground state's two gaps alone don't show whether spin–orbit coupling has inverted the bands.", "The gap in r²SCAN+rVV10 is typically 20 to 30% too narrow, by our tests.", "With spin–orbit coupling a gap in r²SCAN+rVV10 is usually too narrow, unless the bands are inverted, so it needn't be nearer the real one than the gap without."], "caution": "Some of these results are doubtful; see the notes after them.", "structure": {"cell": {"a": 7.251, "c": 6.414}, "sites": [["Tl", "6h", 0.8417, 0.6834, 0.25], ["O", "2a", 0, 0, 0], ["At", "2c", "1/3", "2/3", 0.25]], "relaxed_in": "r²SCAN+rVV10", "starting_structure": "a guess, made by putting other elements into another crystal's structure, with its cell estimated from like compounds, by learned potentials and a fit to DFT's volumes"}, "values": {"refractive_index_at_long_wavelengths": 2.92, "electronic_permittivity": 8.53, "refractive_index_at_589_nm": 3.56, "refractive_index_at_589_nm_by_polarisation": {"across c": 3.69, "along c": 3.28}, "birefringence_at_long_wavelengths": 0.261, "birefringence_at_589_nm": 0.407, "abbe_number": null, "onset_of_direct_absorption_at_1_per_μm_eV": 1.62, "onset_above_band_gap_eV": 0.03, "onset_of_direct_absorption_at_10_per_μm_eV": 2.33, "direct_absorption_at_589_nm_per_μm": 4.1, "efficiency_of_an_ideal_solar_cell_0.5_μm_thick_by_direct_absorption_percent": 28.9}, "ground_state": {"method": "r²SCAN+rVV10", "program": "dft", "energy_above_hull_meV_per_atom": 0, "magnetic_order": "none"}, "notes_on_the_results": {"notes": ["Every transition is moved up by 0.24 eV, which makes the least direct gap 1.59 eV, as in HSE06. That is also its band gap.", "The transition across r²SCAN+rVV10's least direct gap, at M, is allowed: its Kane energy 2|p|²/m is 1.77 eV, as a mean over polarisations (2.7 across c and 0.00 along c).", "Some polarisation reaches 1 per μm at 1.60 eV, and at 2.14 eV all of them do, a spread of 0.54 eV. By axis, it is first reached at 1.60 eV across c and 2.14 eV along c.", "Up to 9 eV, the mean ε₂, smoothed by 0.1 eV, has peaks of 13 at 4.0 eV and 9.9 at 5.5 eV.", "Light of 589 nm lies above the direct gap, so the index there is the real part of a complex one, which we haven't tested and which can change fast with the wavelength. The mean index rises by 0.4812 from 656 to 486 nm, for an Abbe number of 5.3, which doesn't count, since the crystal absorbs at or near those wavelengths.", "Sunlight (AM1.5G) offers 25.8 mA/cm² above the band gap of 1.59 eV, of which a film 500 nm thick on a mirror, with no reflection at its front, absorbs 24.3. With only the radiative loss of a perfect absorber with that gap, a film's efficiency would be 28.9%.", "Spin–orbit coupling, which is left out, narrows the least direct gap by 0.32 eV, and may move the onsets by as much. The absorption at 589 nm could then be much stronger. A solar cell's efficiency could be far from this one."]}, "run_times": {"this_property": ["HSE06 single point with band energies (10 atoms, 80 k-points, bands at 2 k-points): 49 s on 16 vCPUs (Intel Xeon).", "r²SCAN+rVV10 single point with independent-particle optics, 2 runs (10 atoms, 80 k-points): 23 s (1 k-point for the optics, 17 empty bands) and 5.5 min (52 empty bands, k·p interpolation between the k-points) on 4 vCPUs (Intel Xeon).", "Together these used 37 vCPU-minutes."]}}